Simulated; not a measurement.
{"material": "amorphous Ge₄₀Te₄₅Se₁₅", "family": "selector and phase-change alloys", "design": {"base": "Te", "second": "Se", "second_percent": 15, "third": "Ge", "third_percent": 40, "fourth": null, "fourth_percent": 0}, "nominal_atomic_percent": {"Ge": 40.0, "Se": 15.0, "Te": 45.0}, "method": "One cell of this glass, which learned potentials quenched from the melt and DFT then relaxed. One cell's values scatter about the glass's. The melts were cooled under a load, which was chosen to bring six trial glasses near their measured densities. So fast a quench leaves more disorder than a real glass has, and the composition may really crystallise or unmix. The cells were relaxed in r²SCAN+rVV10 at one k-point, without spin, first by VASP and then more tightly by our DFT code, which moved this cell's atoms by up to 0.73 Å. The density, the neighbours, the spectrum and HSE06's levels are our DFT code's, of the cells as it left them. The moduli, the formation energy and any dielectric constant are VASP's, of the cells as VASP had left them. A cell counts as relaxed if no force is over 0.15 eV/Å. A learned potential proposes how the ions follow a strain or a field, and directions in which it slides are pinned. That can leave one cell's modulus a fifth too high. The moduli are Voigt's averages, an upper bound. Neighbours are counted within 0.4 Å of the sum of their covalent radii but not across four-membered rings, and their means are over the atoms. The mean bond length averages each kind of bond's median. The formation energy is from the elements' crystals and molecules, whose runs had their own cutoff and k-meshes, with no correction. The electrons' responses are plain r²SCAN's. The spectrum is our DFT code's, of independent electrons on a 2×2×2 mesh, with the empty bands raised by HSE06's shift. Tauc's line is fitted where α is 100,000 to 400,000 per cm. The index is at 1550 nm, from that spectrum alone. The index leaves out the defects' absorption, below the Tauc gap or under 0.25 eV in r²SCAN. A nearly gapless cell's index can be a fifth from the others'. In plain r²SCAN this cell's gap is 0.63 eV at Γ, but 0.46 eV on the spectrum's mesh, so a gap at Γ overstates its band gap.", "check_against_measurements": {"summary": "Against measurements on chalcogenide films and glasses, this method's mean error, and its root-mean-square error in a change, were: density 3% low and 4% (32 cases, and 1 with no value); Young's modulus 14% low and 20% (32 cases); index 7% high and 11% (18 cases); dielectric constant κ 4% high and 24% (8 cases, and 2 with no value); Tauc gap 22% low and 29% (27 cases). Over amorphous materials of all sorts, they were 1% high and 2% for 50 bond lengths, and 1% high and 13% for 53 coordination numbers. Between like materials the Tauc gap did no better than predicting no change. There were too few cases to judge dielectric constant κ. No formation energy or thermal conductivity was compared. The check didn't have our DFT code's relaxation, spectra and levels, so the errors with those are untested.", "properties": {"density": {"bar": "met", "least_change_taken_as_resolved": "10%"}, "Young's modulus": {"bar": "missed, with an error in a change of 20%, against a bar of 13% and 44% for predicting no change", "least_change_taken_as_resolved": "22%"}, "refractive index": {"bar": "missed, with an error in a change of 11%, against a bar of 3.5% and 22% for predicting no change", "least_change_taken_as_resolved": "13%"}, "mean bond length": {"bar": "missed, with an error in a change of 2.7% among films, against a bar of 2% and 22% for predicting no change", "least_change_taken_as_resolved": "4%"}, "mean coordination number": {"bar": "missed, with an error in a change of 13% (15% among films), against a bar of 10% and 69% for predicting no change", "least_change_taken_as_resolved": "17%"}}, "failed": {"Tauc gap, between like materials": "an error in a change of 29%, against a bar of 9% and 24% for predicting no change"}}, "atoms_in_the_cell": {"Ge": 40, "Se": 15, "Te": 45}, "density_g_per_cm3": 5.132, "youngs_modulus_gpa": null, "mean_coordination": 2.78, "mean_bond_length_angstrom": 2.604, "formation_energy_ev_per_atom": 0.007, "static_dielectric_constant": null, "refractive_index": 3.975, "tauc_gap_ev": 0.608, "bulk_modulus_gpa": null, "shear_modulus_gpa": null, "electronic_dielectric_constant": null, "hse06_gap_between_levels_at_gamma_ev": 0.925, "failures": [], "structure_from_the_learned_potential": {"cubic_cell_side_angstrom": 14.67, "positions_angstrom": {"Ge": [[4.487, 11.156, 7.743], [5.134, 6.364, 14.408], [10.68, 0.677, 7.307], [1.481, 0.933, 13.263], [5.023, 3.231, 6.944], [11.706, 0.225, 11.155], [8.834, 11.063, 4.081], [5.035, 2.288, 14.39], [12.884, 12.85, 8.553], [3.823, 9.53, 12.579], [7.897, 3.992, 1.346], [8.321, 4.109, 8.371], [13.525, 14.498, 2.234], [6.903, 11.781, 0.509], [3.667, 9.665, 9.588], [1.434, 3.588, 4.946], [12.646, 0.717, 13.437], [9.424, 4.038, 4.754], [6.975, 8.84, 6.487], [1.915, 3.502, 8.478], [8.844, 0.495, 9.249], [10.212, 13.139, 1.871], [4.533, 6.811, 7.133], [8.515, 7.496, 3.159], [11.388, 0.824, 3.128], [4.697, 2.617, 3.442], [12.992, 6.812, 12.896], [1.229, 1.089, 4.553], [7.019, 2.084, 2.641], [0.064, 6.929, 3.547], [9.753, 9.412, 0.711], [14.412, 14.178, 5.915], [4.469, 0.714, 7.164], [10.33, 3.789, 0.841], [1.354, 7.699, 14.574], [8.853, 11.277, 8.525], [10.929, 4.345, 10.916], [1.967, 6.046, 11.873], [1.066, 12.134, 12.13], [1.521, 9.445, 6.128]], "Se": [[3.789, 4.36, 4.953], [4.066, 4.419, 8.829], [0.515, 4.657, 3.001], [0.726, 1.369, 2.209], [0.535, 4.621, 6.872], [9.654, 1.389, 11.34], [12.642, 1.212, 5.376], [5.164, 8.28, 5.124], [8.03, 13.151, 3.029], [12.645, 0.771, 8.956], [14.296, 2.385, 13.88], [10.424, 7.106, 1.926], [2.164, 1.191, 7.998], [0.585, 14.48, 11.416], [1.539, 5.358, 14.116]], "Te": [[7.18, 9.676, 2.393], [11.549, 8.793, 9.213], [11.784, 9.249, 13.223], [7.559, 13.045, 10.126], [1.759, 11.776, 9.539], [3.603, 2.124, 12.253], [4.423, 13.023, 9.596], [10.498, 5.44, 13.442], [6.915, 4.97, 6.361], [12.78, 6.456, 10.101], [0.664, 4.046, 10.711], [6.576, 5.819, 2.656], [3.785, 0.337, 4.389], [6.215, 0.274, 0.961], [9.283, 12.205, 14.147], [0.771, 8.443, 12.088], [10.352, 1.308, 0.044], [13.203, 13.174, 14.649], [10.655, 12.522, 6.883], [9.264, 7.908, 5.656], [6.313, 8.072, 8.862], [10.625, 3.678, 7.213], [12.995, 7.128, 5.483], [11.763, 3.586, 3.008], [6.888, 11.477, 6.517], [8.495, 1.492, 4.665], [4.489, 6.658, 11.695], [6.823, 2.142, 9.271], [6.967, 3.88, 13.585], [6.482, 10.155, 12.827], [3.636, 8.742, 0.594], [7.424, 7.666, 13.616], [9.793, 8.965, 11.294], [2.73, 11.74, 5.852], [11.186, 10.704, 2.694], [2.096, 7.962, 8.219], [3.593, 12.587, 13.061], [8.7, 5.7, 10.318], [11.567, 12.362, 10.933], [3.491, 3.56, 1.387], [13.592, 9.75, 6.005], [14.282, 12.571, 3.769], [13.867, 8.054, 1.317], [2.289, 8.091, 4.067], [2.349, 14.009, 0.485]]}}, "structure_relaxed_by_dft": {"cubic_cell_side_angstrom": 14.707, "positions_angstrom": {"Ge": [[4.312, 11.233, 7.691], [5.348, 6.315, 14.434], [10.476, 0.532, 7.42], [1.85, 1.052, 13.449], [4.945, 3.351, 6.829], [11.736, 0.214, 11.227], [8.761, 11.089, 4.207], [5.281, 2.373, 14.373], [12.82, 12.752, 8.654], [3.816, 9.382, 12.568], [8.218, 4.169, 1.39], [8.243, 4.121, 8.403], [13.49, 14.377, 2.202], [6.594, 11.74, 0.289], [3.486, 9.734, 9.527], [1.484, 3.505, 4.904], [13.422, 0.484, 13.047], [9.743, 3.883, 4.84], [6.813, 8.917, 6.47], [1.99, 3.51, 8.507], [8.806, 0.467, 9.47], [9.846, 13.216, 1.927], [4.184, 6.915, 6.874], [8.419, 7.654, 3.151], [11.224, 0.704, 2.354], [4.812, 2.617, 3.333], [12.937, 6.824, 12.981], [1.371, 1.0, 4.546], [7.208, 2.247, 2.621], [14.676, 6.781, 3.536], [9.673, 9.501, 0.65], [14.595, 14.24, 5.956], [4.64, 0.833, 7.208], [10.815, 4.234, 1.131], [1.317, 7.786, 14.618], [8.488, 11.103, 8.796], [10.915, 4.532, 10.803], [1.969, 6.072, 11.876], [1.17, 12.12, 12.253], [1.27, 9.508, 5.982]], "Se": [[3.807, 4.363, 4.811], [4.089, 4.551, 8.763], [0.484, 4.533, 2.964], [0.625, 1.24, 2.245], [0.63, 4.564, 6.847], [9.668, 1.257, 11.602], [12.839, 1.259, 5.736], [5.064, 8.419, 5.022], [7.901, 13.26, 3.27], [12.51, 0.686, 8.982], [14.568, 2.35, 13.987], [10.41, 7.362, 1.984], [2.337, 1.199, 8.131], [0.701, 14.583, 11.638], [1.525, 5.444, 14.127]], "Te": [[7.106, 9.826, 2.399], [11.726, 8.958, 9.186], [11.806, 9.296, 13.297], [7.474, 13.07, 10.323], [1.653, 11.903, 9.588], [3.948, 2.003, 12.198], [4.357, 13.014, 9.662], [10.49, 5.49, 13.439], [6.976, 4.885, 6.252], [12.796, 6.536, 10.148], [0.761, 3.968, 10.764], [6.603, 5.866, 2.623], [3.935, 0.336, 4.363], [6.463, 0.417, 0.923], [9.044, 12.468, 14.223], [0.721, 8.48, 12.105], [10.871, 1.815, 0.034], [13.16, 13.1, 14.629], [10.461, 12.248, 7.311], [9.129, 8.04, 5.664], [6.006, 7.964, 8.718], [10.592, 3.503, 7.439], [13.042, 6.952, 5.549], [12.096, 2.883, 3.763], [6.747, 11.562, 6.601], [8.621, 1.407, 4.627], [4.526, 6.643, 11.718], [6.804, 2.158, 9.457], [7.158, 4.042, 13.636], [6.49, 10.081, 12.787], [3.647, 8.779, 0.553], [7.62, 7.668, 13.662], [9.912, 9.163, 11.213], [2.56, 11.77, 5.754], [11.093, 10.995, 2.655], [1.824, 8.103, 8.137], [3.718, 12.643, 13.094], [8.718, 5.944, 10.132], [11.923, 12.375, 11.192], [3.545, 3.496, 1.262], [13.366, 9.679, 5.635], [14.284, 12.572, 3.865], [13.771, 7.926, 1.324], [2.141, 8.023, 4.012], [2.471, 13.963, 0.524]]}}, "structure_as_vasp_had_left_it": {"cubic_cell_side_angstrom": 14.705, "positions_angstrom": {"Ge": [[4.38, 11.234, 7.742], [5.197, 6.347, 14.455], [10.762, 0.681, 7.186], [1.76, 1.052, 13.477], [4.975, 3.246, 6.981], [11.731, 0.28, 11.107], [8.816, 11.071, 4.245], [5.207, 2.342, 14.414], [12.842, 12.789, 8.57], [3.822, 9.467, 12.594], [8.032, 4.128, 1.392], [8.368, 4.128, 8.345], [13.487, 14.457, 2.192], [6.685, 11.723, 0.375], [3.538, 9.76, 9.595], [1.474, 3.501, 4.961], [13.36, 0.473, 12.991], [9.6, 4.025, 4.69], [6.868, 8.899, 6.502], [1.918, 3.472, 8.543], [8.887, 0.465, 9.277], [9.981, 13.163, 1.975], [4.323, 6.837, 7.014], [8.454, 7.605, 3.178], [11.218, 0.768, 2.452], [4.758, 2.593, 3.43], [13.036, 6.838, 13.004], [1.26, 0.992, 4.604], [7.113, 2.181, 2.636], [0.013, 6.83, 3.584], [9.714, 9.445, 0.677], [14.387, 14.193, 5.953], [4.496, 0.733, 7.244], [10.522, 3.97, 0.949], [1.355, 7.778, 14.645], [8.636, 11.189, 8.68], [11.046, 4.481, 10.804], [1.987, 6.068, 11.877], [1.148, 12.115, 12.249], [1.351, 9.509, 6.078]], "Se": [[3.809, 4.33, 4.929], [4.039, 4.447, 8.886], [0.516, 4.575, 3.027], [0.638, 1.301, 2.259], [0.58, 4.559, 6.891], [9.695, 1.406, 11.413], [12.596, 1.069, 5.329], [5.094, 8.332, 5.1], [7.99, 13.245, 3.277], [12.681, 0.751, 8.922], [14.465, 2.347, 13.989], [10.419, 7.233, 1.992], [2.181, 1.155, 8.122], [0.67, 14.585, 11.632], [1.591, 5.439, 14.147]], "Te": [[7.122, 9.79, 2.454], [11.732, 8.953, 9.249], [11.849, 9.299, 13.345], [7.529, 13.091, 10.266], [1.68, 11.899, 9.6], [3.838, 2.063, 12.244], [4.445, 13.021, 9.712], [10.526, 5.475, 13.418], [6.923, 4.877, 6.302], [12.898, 6.548, 10.14], [0.699, 3.964, 10.805], [6.545, 5.898, 2.638], [3.844, 0.302, 4.424], [6.362, 0.348, 0.957], [9.136, 12.376, 14.274], [0.744, 8.487, 12.136], [10.555, 1.564, 14.696], [13.125, 13.134, 14.63], [10.517, 12.406, 7.094], [9.177, 8.001, 5.694], [6.137, 8.0, 8.802], [10.689, 3.649, 7.203], [13.069, 7.01, 5.589], [11.879, 3.353, 3.252], [6.792, 11.55, 6.575], [8.684, 1.441, 4.559], [4.546, 6.678, 11.73], [6.888, 2.194, 9.379], [7.088, 3.994, 13.624], [6.509, 10.132, 12.809], [3.693, 8.783, 0.593], [7.498, 7.647, 13.642], [9.936, 9.042, 11.307], [2.624, 11.773, 5.812], [11.145, 10.861, 2.692], [1.931, 8.065, 8.2], [3.672, 12.649, 13.149], [8.84, 5.896, 10.135], [11.71, 12.428, 11.052], [3.533, 3.504, 1.347], [13.443, 9.721, 5.811], [14.279, 12.575, 3.774], [13.793, 7.907, 1.336], [2.164, 8.12, 4.024], [2.399, 13.992, 0.576]]}}, "notes_on_the_results": {"why_null": "Values of youngs_modulus_gpa, bulk_modulus_gpa, shear_modulus_gpa, electronic_dielectric_constant and static_dielectric_constant that aren't known to be sound are left out."}, "run_times": ["melt and quench on a learned NEP in LAMMPS, and an anneal on PET-MAD-S 1.6, 6 runs (100 atoms): 992 to 1,530 s each on 4 vCPUs (AMD EPYC).", "r²SCAN+rVV10 relaxation in our DFT code, 6 runs (100 atoms): 103 to 431 s each on 8 vCPUs (AMD EPYC, Intel Xeon).", "r²SCAN optical spectrum and HSE06 levels in our DFT code, 6 runs (100 atoms): 124 to 240 s each on 16 vCPUs (AMD EPYC)."]}